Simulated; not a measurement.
{"formula": "ZrMo2", "space_group": "Fd-3m", "property": "relaxed structure and ground state", "method": {"name": "PBEsol", "program": "VASP 6.6.1", "in_general": "The crystal is relaxed with density functional theory in VASP, a plane-wave PAW code, using PBEsol, a GGA functional, with spin. DFT starts from a learned potential's guess (PET-MAD or PET-OMat) where that lies near the starting structure, and from the starting structure too where the guess goes far. A few collinear magnetic orders are tried wherever a moment survives, and the relaxation keeps the starting symmetry unless such an order lowers it. All this is at 0 K, for perfectly ordered crystals, without zero-point energy, spin–orbit coupling, a Hubbard U or long-range dispersion forces. VASP gives the energies, forces and stresses, and our own optimiser moves the atoms and the cell, with the stress corrected for the finite cutoff."}, "structure": {"origin_choice": 2, "cell": {"a": 7.53}, "sites": [["Zr", "8a", 0.125, 0.125, 0.125], ["Mo", "16d", 0.5, 0.5, 0.5]], "relaxed_in": "PBEsol", "starting_structure": "a measured one from the Crystallography Open Database", "before_relaxation": {"space_group": "Fd-3m", "origin_choice": 2, "cell": {"a": 7.587}, "sites": [["Zr", "8a", 0.125, 0.125, 0.125], ["Mo", "16d", 0.5, 0.5, 0.5]]}}, "values": {"volume_Å3_per_atom": 17.79, "density_g_per_cm3": 8.81, "formation_energy_eV_per_atom": -0.126, "band_gap_eV": 0.0, "magnetic_order": "none"}, "measured": ["Measured at an unlisted temperature: a = 7.587 Å (Rapp, Journal of the Less-Common Metals 21, 27, 1970; COD 1522745). The relaxed volume is 2.2% smaller."], "notes_on_the_results": {"notes": ["Relaxed ZrMo₂: space group Fd-3m, 6 atoms in the primitive cell, 17.79 Å³ per atom, 8.81 g/cm³", "Neighbours: Zr has 12 Mo at 3.12 Å and 4 Zr at 3.26 Å. Mo has 6 Mo at 2.66 Å and 6 Zr at 3.12 Å [icosahedron].", "Formation energy: −0.126 eV per atom, from hcp Zr (space group P6_3/mmc) and bcc Mo (space group Im-3m).", "Magnetism: no moments. No lower state came from starting with parallel spins.", "Band gap (PBEsol): none, so it is a metal. The density of states at the Fermi level, averaged over about 0.1 eV, is 0.53 per eV per atom."]}, "run_times": {"this_calculation": ["VASP, PBEsol single point, 4 runs (6 atoms): from 17 s (6×6×6 k-mesh, light settings) to 36 s (6×6×6 k-mesh, spin-polarised, light settings) on 16 vCPUs, summing to 1.8 min.", "The learned potential PET-OMat, finite-difference Hessian to precondition DFT's relaxation (6 atoms): 7 s on 4 vCPUs (AMD EPYC).", "VASP, PBEsol relaxation (6 atoms, 6×6×6 k-mesh, 3 steps): 39 s on 16 vCPUs (AMD EPYC).", "VASP, PBEsol single point with band energies (6 atoms, 432 k-points, bands at 45 k-points): 40 s on 16 vCPUs (AMD EPYC).", "Together these used 50 vCPU-minutes."]}}